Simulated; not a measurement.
{"material": "amorphous Si₄₃N₃₄C₂₃ at 2.397 g/cm³", "family": "covalent amorphous films", "design": {"base": "Si", "second": "C", "second_percent": 23, "third": "N", "third_percent": 34, "fourth": null, "fourth_percent": 0, "packing": 83}, "nominal_atomic_percent": {"C": 23.0, "N": 34.0, "Si": 43.0}, "method": "One cell of this glass, which learned potentials quenched from the melt and DFT then relaxed. One cell's values scatter about the glass's. Springs hindered gas molecules from forming while it was hot, and where there is Si they also hinder any O from bonding to C or H. The density is an input. So fast a quench leaves far more dangling bonds than a real film has, and the composition may really crystallise or unmix. VASP then calculated the cells in r²SCAN+rVV10 at one k-point, without spin. A cell counts as relaxed if no force is over 0.15 eV/Å. A learned potential proposes how the ions follow a strain or a field, and directions in which it slides are pinned. That can leave one cell's modulus a fifth too high. The moduli are Voigt's averages, an upper bound. Neighbours are counted within 0.4 Å of the sum of their covalent radii but not across four-membered rings, and their means are over the atoms other than hydrogen. The mean bond length averages each kind of bond's median, and leaves out bonds to hydrogen. The formation energy is from the elements' crystals and molecules, whose runs had their own cutoff and k-meshes, with no correction. The electrons' responses are plain r²SCAN's. The spectrum is of independent electrons on a finer mesh, with the empty bands raised by HSE06's shift. The index is at 633 nm, from ε∞ in a finite field, with that spectrum's dispersion. A defect's absorption can pull a cell's index below √ε∞.", "check_against_measurements": {"summary": "Against measurements on deposited films, at their measured densities, this method's mean error, and its root-mean-square error in a change, were: Young's modulus 15% high and 31% (9 cases, and 4 with no value); index 31% high and 76% (10 cases, and 7 with no value); dielectric constant κ 4% low and 23% (13 cases, and 1 with no value). Over amorphous materials of all sorts, they were 1% high and 2% for 50 bond lengths, and 1% high and 13% for 53 coordination numbers. The index did no better than predicting no change. No formation energy or thermal conductivity was compared.", "properties": {"Young's modulus": {"bar": "missed, with an error in a change of 31%, against a bar of 22% and 143% for predicting no change", "least_change_taken_as_resolved": "37%"}, "dielectric constant κ": {"bar": "missed, with an error in a change of 23%, against a bar of 15% and 40% for predicting no change", "least_change_taken_as_resolved": "27%"}, "mean bond length": {"bar": "missed, with an error in a change of 2.7% among films, against a bar of 2% and 22% for predicting no change", "least_change_taken_as_resolved": "4%"}, "mean coordination number": {"bar": "missed, with an error in a change of 13% (15% among films), against a bar of 10% and 69% for predicting no change", "least_change_taken_as_resolved": "17%"}}, "failed": {"refractive index": "an error in a change of 76%, against a bar of 3.5% and 18% for predicting no change"}}, "atoms_in_the_cell": {"C": 23, "N": 34, "Si": 43}, "density_g_per_cm3": 2.397, "youngs_modulus_gpa": 165.207, "mean_coordination": 3.42, "mean_bond_length_angstrom": 1.804, "formation_energy_ev_per_atom": -0.293, "pressure_gpa": -5.253, "bulk_modulus_gpa": 92.872, "shear_modulus_gpa": 68.634, "hse06_gap_between_levels_at_gamma_ev": 0.54, "failures": ["It gave no response to a field. Its gap in r²SCAN is under 0.25 eV, which is too narrow for a finite field."], "structure_from_the_learned_potential": {"cubic_cell_side_angstrom": 11.074, "positions_angstrom": {"C": [[10.096, 0.88, 1.773], [9.268, 1.469, 0.785], [0.701, 0.23, 9.886], [4.01, 5.1, 0.538], [0.377, 1.092, 2.098], [4.57, 3.707, 0.238], [3.377, 11.036, 8.504], [1.114, 10.922, 2.635], [10.693, 4.755, 9.341], [2.307, 2.839, 10.113], [5.441, 7.814, 7.06], [10.985, 3.901, 3.114], [4.334, 4.102, 5.548], [7.194, 7.824, 4.07], [3.377, 0.665, 0.35], [9.723, 5.126, 10.261], [4.431, 10.156, 8.965], [0.978, 8.506, 8.073], [3.071, 4.808, 5.718], [3.858, 7.648, 7.422], [10.158, 4.521, 3.772], [7.954, 7.931, 3.099], [10.602, 9.024, 8.389]], "N": [[2.715, 2.217, 6.895], [6.6, 5.571, 5.629], [2.742, 6.06, 2.964], [7.354, 5.789, 8.536], [4.838, 7.487, 1.506], [1.681, 7.496, 5.535], [4.957, 3.089, 8.377], [7.221, 3.266, 7.067], [1.139, 5.234, 0.543], [6.863, 2.749, 1.61], [10.551, 10.852, 4.644], [1.48, 2.047, 4.488], [9.112, 0.117, 9.356], [6.82, 2.985, 4.359], [0.39, 3.922, 6.405], [6.762, 5.435, 0.29], [5.406, 7.342, 9.824], [9.216, 4.974, 6.573], [6.616, 0.366, 10.842], [9.423, 2.329, 5.478], [5.557, 4.999, 2.86], [1.074, 10.092, 10.732], [6.741, 0.873, 8.277], [2.494, 3.285, 2.029], [7.467, 3.083, 9.962], [4.857, 1.118, 6.205], [8.826, 8.665, 0.186], [0.161, 7.499, 10.545], [2.893, 5.067, 9.028], [2.247, 10.53, 5.779], [2.97, 8.107, 10.495], [7.14, 9.172, 8.707], [7.751, 0.608, 5.76], [4.461, 7.059, 4.446]], "Si": [[3.881, 3.701, 9.556], [4.055, 8.226, 9.206], [10.733, 6.199, 0.502], [9.935, 8.488, 10.038], [1.826, 3.201, 5.835], [7.558, 4.987, 6.957], [10.026, 3.899, 5.468], [10.665, 5.036, 7.504], [5.848, 4.418, 4.493], [2.173, 10.432, 1.134], [9.279, 8.144, 1.77], [10.15, 0.876, 10.45], [9.547, 0.602, 5.809], [2.255, 8.842, 6.572], [2.926, 5.907, 7.532], [4.938, 10.741, 10.862], [4.485, 6.426, 2.826], [7.117, 1.845, 3.054], [2.48, 5.022, 1.614], [10.366, 10.344, 2.891], [6.589, 7.391, 8.6], [10.372, 10.786, 8.167], [0.925, 6.863, 7.113], [3.884, 8.807, 0.833], [5.777, 9.535, 7.644], [6.626, 2.557, 8.537], [7.729, 2.353, 5.679], [7.426, 10.797, 9.387], [6.324, 0.334, 6.67], [7.806, 4.872, 10.074], [1.395, 8.523, 9.965], [2.373, 1.019, 9.757], [7.509, 1.861, 0.267], [5.935, 7.168, 5.34], [3.227, 0.55, 6.767], [1.161, 2.605, 2.837], [2.809, 6.41, 4.686], [5.993, 4.201, 1.318], [1.222, 0.243, 4.516], [1.426, 4.502, 10.01], [3.226, 2.497, 0.667], [4.393, 2.708, 6.761], [5.282, 6.417, 0.179]]}}, "structure_relaxed_by_dft": {"cubic_cell_side_angstrom": 11.074, "positions_angstrom": {"C": [[10.101, 0.844, 1.776], [9.273, 1.466, 0.772], [0.735, 0.243, 9.876], [4.029, 5.11, 0.573], [0.373, 1.126, 2.068], [4.573, 3.694, 0.251], [3.403, 11.038, 8.497], [1.098, 10.91, 2.62], [10.703, 4.764, 9.33], [2.291, 2.852, 10.122], [5.437, 7.824, 7.067], [10.982, 3.917, 3.071], [4.33, 4.078, 5.519], [7.191, 7.847, 4.089], [3.371, 0.657, 0.334], [9.741, 5.119, 10.27], [4.428, 10.166, 8.987], [1.009, 8.522, 8.076], [3.063, 4.766, 5.715], [3.86, 7.649, 7.414], [10.127, 4.506, 3.733], [7.933, 7.932, 3.094], [10.621, 9.027, 8.382]], "N": [[2.692, 2.185, 6.892], [6.585, 5.579, 5.642], [2.749, 6.05, 2.969], [7.367, 5.797, 8.532], [4.841, 7.498, 1.514], [1.659, 7.483, 5.542], [4.952, 3.089, 8.378], [7.223, 3.275, 7.076], [1.152, 5.225, 0.559], [6.875, 2.76, 1.625], [10.531, 10.854, 4.633], [1.467, 2.049, 4.483], [9.134, 0.133, 9.357], [6.827, 2.988, 4.37], [0.383, 3.929, 6.386], [6.762, 5.438, 0.281], [5.4, 7.343, 9.82], [9.214, 4.977, 6.535], [6.614, 0.353, 10.852], [9.423, 2.325, 5.469], [5.579, 5.005, 2.873], [1.043, 10.097, 10.722], [6.759, 0.875, 8.282], [2.509, 3.278, 2.057], [7.465, 3.083, 9.967], [4.853, 1.104, 6.239], [8.842, 8.692, 0.173], [0.177, 7.48, 10.537], [2.92, 5.06, 9.023], [2.248, 10.509, 5.766], [2.971, 8.124, 10.505], [7.131, 9.176, 8.706], [7.738, 0.612, 5.769], [4.457, 7.042, 4.451]], "Si": [[3.885, 3.697, 9.574], [4.04, 8.205, 9.207], [10.755, 6.205, 0.524], [9.964, 8.498, 10.036], [1.816, 3.196, 5.836], [7.563, 4.996, 6.954], [10.026, 3.898, 5.431], [10.642, 5.028, 7.496], [5.862, 4.429, 4.495], [2.142, 10.443, 1.121], [9.286, 8.166, 1.769], [10.18, 0.913, 10.454], [9.543, 0.605, 5.812], [2.239, 8.841, 6.563], [2.914, 5.912, 7.538], [4.933, 10.72, 10.899], [4.49, 6.415, 2.818], [7.147, 1.851, 3.059], [2.49, 5.009, 1.622], [10.336, 10.314, 2.874], [6.597, 7.391, 8.604], [10.34, 10.782, 8.132], [0.919, 6.862, 7.128], [3.883, 8.805, 0.864], [5.767, 9.529, 7.657], [6.63, 2.565, 8.541], [7.729, 2.364, 5.693], [7.447, 10.798, 9.403], [6.329, 0.327, 6.691], [7.819, 4.874, 10.075], [1.39, 8.53, 9.957], [2.383, 1.05, 9.772], [7.507, 1.869, 0.27], [5.935, 7.183, 5.338], [3.22, 0.531, 6.735], [1.145, 2.604, 2.823], [2.807, 6.404, 4.687], [5.988, 4.208, 1.32], [1.2, 0.238, 4.485], [1.439, 4.515, 10.02], [3.212, 2.493, 0.68], [4.369, 2.704, 6.769], [5.291, 6.422, 0.188]]}}, "run_times": ["melt and quenches on learned NEPs in LAMMPS, and an anneal on PET-MAD-S 1.6, 6 runs (100 atoms): 3,856 to 4,401 s each on 4 vCPUs (AMD EPYC, Intel Xeon).", "r²SCAN+rVV10 relaxation in VASP, 6 runs (100 atoms): 387 to 4,501 s each on 16 vCPUs (AMD EPYC, Intel Xeon).", "r²SCAN response to a field in VASP, with no result, 2 runs: 91 to 93 s each on 16 vCPUs (AMD EPYC).", "r²SCAN+rVV10 elastic constants in VASP, 6 runs (100 atoms): 861 to 1,676 s each on 16 vCPUs (AMD EPYC, Intel Xeon).", "HSE06 levels in VASP, 4 runs (100 atoms): 170 to 1,177 s each on 16 vCPUs (AMD EPYC, Intel Xeon).", "r²SCAN optical spectrum in VASP, 4 runs (100 atoms): 576 to 1,031 s each on 16 vCPUs (AMD EPYC).", "r²SCAN response to a field in VASP, 2 runs (100 atoms): 959 to 1,262 s each on 16 vCPUs (AMD EPYC, Intel Xeon).", "r²SCAN response to a field in VASP (again, by damped steps, as the Born charges had missed their sum rule) (100 atoms): 5,055 s on 16 vCPUs (AMD EPYC).", "r²SCAN+rVV10 force constants in VASP (100 atoms): 468 s on 16 vCPUs (Intel Xeon).", "r²SCAN response to a field in VASP (again, by damped steps, as the Born charges had missed their sum rule), with no result: 10,491 s on 16 vCPUs (AMD EPYC)."]}